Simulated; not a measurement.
{"formula": "PbAs4Te7", "space_group": "P-3m1", "property": "Bader charges", "method": {"name": "r²SCAN+rVV10, with Bader's analysis of the density", "program": "our DFT code", "known_error": "In our tests on over 100 crystals, our DFT code's and VASP's mean charges of an element differed by 0.01 e in the median, and by about 0.3 e at most, in perchlorates, where our DFT code's match a calculation with all the electrons."}, "notes": ["Sites are numbered by element in the order of the structure's list, and are given only where an element's atoms differ by 0.05 e or more.", "A Bader charge is not an oxidation state: in a salt it's usually smaller, and in an alloy it also counts how the atoms share the space.", "Our own script averages the atoms' charges, and gives any maximum of the density on a bond between two like atoms of a non-metal or metalloid to those atoms.", "The values leave out spin–orbit coupling.", "The remaining notes are on the crystal's structure and ground state.", "The ground state's two gaps alone don't show whether spin–orbit coupling has inverted the bands.", "Without spin–orbit coupling, the gap in r²SCAN+rVV10 of a compound of Pb, Bi or Po can be far wider than the real one, as it is in PbTe and Bi₂Te₃.", "With spin–orbit coupling a gap in r²SCAN+rVV10 is usually too narrow, unless the bands are inverted, so it needn't be nearer the real one than the gap without."], "structure": {"cell": {"a": 4.125, "c": 23.635}, "sites": [["Pb", "1a", 0, 0, 0], ["As", "2d", "1/3", "2/3", 0.1667], ["As", "2d", "1/3", "2/3", 0.4235], ["Te", "1b", 0, 0, 0.5], ["Te", "2c", 0, 0, 0.2312], ["Te", "2d", "1/3", "2/3", 0.6427], ["Te", "2d", "1/3", "2/3", 0.9103]], "relaxed_in": "r²SCAN+rVV10", "starting_structure": "a calculated one from the Alexandria database"}, "values": {"mean_charges_e": {"Pb": 0.65, "As": 0.21, "Te": -0.21}, "charges_of_unlike_sites_e": {"Te1": -0.2, "Te2": -0.1, "Te3": -0.1, "Te4": -0.45}, "mean_basin_volumes_Å3": {"Pb": 26.6, "As": 20.8, "Te": 34.1}}, "ground_state": {"method": "r²SCAN+rVV10", "program": "our DFT code", "energy_above_hull_meV_per_atom": 37, "magnetic_order": "none"}, "run_times": {"this_property": ["Our DFT code, r²SCAN+rVV10 single point with Bader charges (12 atoms, 144 k-points): 70 s on 4 vCPUs (Intel Xeon)."]}}